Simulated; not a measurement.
{"formula": "Ni4GaB", "space_group": "Immm", "property": "optical response and colour of a metal", "method": {"name": "r²SCAN", "program": "dft", "known_error": "In our tests on 21 metals, its reflectance near 633 nm missed the measured one by 4 percentage points in the median, but by 19 to 28 in copper, TiN and AuAl₂, and in an earlier test by 38 in VN."}, "notes": ["The spectrum is that of independent particles, without local fields or spin–orbit coupling. The free electrons' damping isn't calculated, but taken as 0.1 eV. The transitions between bands are smeared by 0.1 eV, and their lifetimes, which would smooth peaks and dips, are left out.", "A reflectance is a flat surface's at normal incidence, and the colour is that of its mirror reflection in daylight. They and ε are means over polarisations. The film is free-standing and has that mean ε, and the sunlight is AM1.5G. The sphere is far smaller than the wavelength, and a value for a range is a mean over photon energy.", "The lowest plasmon is taken as the first energy at which ε₁ rises through zero with an ε₂ under 2, or under 5 if that zero is sharp. The strongest peak of energy loss can lie far higher. Over 8 eV ε₁ often grazes zero, so the plasmon can be many eV wide, and another zero could have counted. Its energy hasn't been tested against measurement."], "values": {"unscreened_plasma_energy_of_free_electrons_eV": 3.8, "least_unscreened_plasma_energy_over_polarisations_eV": 3.02, "polarisation_of_plasmon_and_onset": "along a", "lowest_plasmon_eV": 18.62, "interband_onset_eV": null, "reflectance_percent": {"450 nm": 42, "550 nm": 57, "633 nm": 62, "650 nm": 63}, "permittivity_at_633_nm": {"ε1": -8.3, "ε2": 15}, "interband_ε2": {"0.5 eV": 99, "0.75 eV": 65, "1 eV": 42, "1.25 eV": 34, "1.5 eV": 25, "2 eV": 15, "3 eV": 7.6, "5 eV": 7.8}, "plasmonic_quality_−ε1/ε2_at_633_nm": 0.55, "colour_CIELAB": {"L*": 80, "a*": -2, "b*": 15, "C*": 15}, "sunlight_absorbed_by_an_opaque_piece_percent": 37, "daylight_through_a_10_nm_film_percent": 33, "width_of_hyperbolic_range_eV": 0.0, "absorption_of_a_small_sphere_in_water_um2_per_um3": {"400 to 700 nm": 24, "700 to 1350 nm": 4.6}, "mean_interband_ε2_from_800_to_2500_nm": 50}, "structure": {"cell": {"a": 4.265, "b": 5.152, "c": 11.176}, "sites": [["Ni", "4g", 0, 0.2789, 0], ["Ni", "4i", 0, 0, 0.1795], ["Ni", "8l", 0, 0.2429, 0.3797], ["Ga", "4j", 0.5, 0, 0.3054], ["B", "4e", 0.3002, 0, 0]], "relaxed_in": "r²SCAN", "starting_structure": "a calculated one from the Alexandria database"}, "ground_state": {"method": "r²SCAN", "program": "dft", "energy_above_hull_meV_per_atom": 60, "magnetic_order": "none"}, "notes_on_the_results": {"notes": ["The free electrons' plasma energy is 3.80 eV (4.7 along a, 3.4 along b and 3.0 along c). The plasmon is given for light polarised along a, where the crystal conducts best. That polarisation's ε₁ first rises through zero at 2.72 eV, but with an ε₂ of 7.4 that is too damped to count as a plasmon. The lowest zero that is sharp, or has little loss, is the plasmon at 18.62 eV.", "Up to 8 eV, the mean ε₂ of the transitions between bands has a local peak of 9.6 at 3.5 eV. For light polarised along a, the ε₂ of the transitions between bands is already over 1 at 0.3 eV, the lowest energy that is looked at, so no onset is given. A clear window, in which it stays under 1 just above the plasmon, is looked for only where the plasmon lies under 5 eV.", "At 633 nm, depending on the polarisation, it reflects 59% along a, 66% along b and 61% along c, a contrast of 7 points.", "Between 0.5 and 5 eV, a small sphere of it in water absorbs with its most prominent peak at 2.76 eV, where its cross-section for each volume is 35 μm² per μm³ and ε is −2.4 + 7.5i for the polarisation that absorbs most. By 5 eV that cross-section has risen further, to 52. The sphere's plasmon needs ε₁ near −3.5 and a small ε₂.", "From 4.23 eV to 6.62 eV, ε₁ is negative for one polarisation and positive for another, and that is the widest of several such stretches. But to count as hyperbolic it has to be larger in size than ε₂ in both, and no such range is 0.05 eV wide. Within that stretch it comes nearest at 6.17 eV, where ε is 1.4 + 7.4i along a, −1.2 + 6.1i along b and 0.02 + 7.3i along c."]}, "run_times": {"this_property": ["r²SCAN single point with independent-particle optics (12 atoms, 480 k-points, 240-point k-mesh for the optics, 172 bands, k·p interpolation between the k-points): 3.5 min on 4 vCPUs (Intel Xeon)."]}}